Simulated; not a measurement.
{"series": "Loss of X from HfEtX3 as a radical, in the gas", "what_changes": "the ligand X", "about": "These values are gathered from the members' own records, and the series may have further members that aren't given here. A pair of members is compared in the methods that have both. The methods disagree on it if two put it in opposite orders, each by more than any stated margin, and it's otherwise too close to tell if one is within that margin. Signs are counted likewise. A percentage is null where the mean size is within the margin. Agreement between methods doesn't show that they're right.", "quantities": [{"quantity": "the reaction's enthalpy at 298 K, in kJ/mol", "methods_and_checks": ["Single points, in Gaussian bases, on PBE0-D3(BJ) structures, with shared vibrational and spin–orbit terms. CCSD(T) is in a triple-zeta basis, with MP2's correction to quadruple zeta. A member may never have been made. The check that follows covers only the members that are marked as within it. On 30 measured transition metals' bond enthalpies (nearly all to F, Cl or methyl, and none of them to Zr or Hf), ωB97M-V is off by a mean of 18 kJ/mol (4.8%), and passes the marks that were set beforehand."], "members": [{"member": "HfEtCl3 (X = Cl)", "ωB97M-V": 526.7, "PBE0-D3(BJ)": 520.7, "r²SCAN-D4": 526.2, "ωB97M(2)": 526.1, "CCSD(T)": 525.2}, {"member": "HfEt(NMe2)3 (X = NMe2, dimethylamido)", "ωB97M-V": 408.2, "PBE0-D3(BJ)": 386.4, "r²SCAN-D4": 375.7, "ωB97M(2)": 413.7, "CCSD(T)": 412.8}, {"member": "HfEt(OMe)3 (X = OMe, methoxo)", "ωB97M-V": 511.3, "PBE0-D3(BJ)": 490.7, "r²SCAN-D4": 489.1, "ωB97M(2)": 516.1, "CCSD(T)": 527.3}], "agreement": {"margin": 4.0, "all methods": {"on_each_member's_sign": {"agree": 3, "disagree": 0}, "on_each_pair's_order": {"agree": 2, "disagree": 0, "too_close_to_tell": 1}}, "PBE0-D3(BJ) against ωB97M-V": {"on_each_member's_sign": {"agree": 3, "disagree": 0}, "on_each_pair's_order": {"agree": 3, "disagree": 0}, "mean_difference": -16.1, "mean_absolute_difference_as_percent_of_the_mean_size": 3.3, "mean_absolute_difference_in_changes_between_members_as_percent_of_their_mean_size": 13.3}, "r²SCAN-D4 against ωB97M-V": {"on_each_member's_sign": {"agree": 3, "disagree": 0}, "on_each_pair's_order": {"agree": 3, "disagree": 0}, "mean_difference": -18.4, "mean_absolute_difference_as_percent_of_the_mean_size": 3.8, "mean_absolute_difference_in_changes_between_members_as_percent_of_their_mean_size": 27.0}, "ωB97M(2) against ωB97M-V": {"on_each_member's_sign": {"agree": 3, "disagree": 0}, "on_each_pair's_order": {"agree": 3, "disagree": 0}, "mean_difference": 3.23, "mean_absolute_difference_as_percent_of_the_mean_size": 0.8, "mean_absolute_difference_in_changes_between_members_as_percent_of_their_mean_size": 5.1}, "CCSD(T) against ωB97M-V": {"on_each_member's_sign": {"agree": 3, "disagree": 0}, "on_each_pair's_order": {"agree": 2, "disagree": 0, "too_close_to_tell": 1}, "mean_difference": 6.37, "mean_absolute_difference_as_percent_of_the_mean_size": 1.5, "mean_absolute_difference_in_changes_between_members_as_percent_of_their_mean_size": 14.8}}}, {"quantity": "the length of the bond that breaks, in Å", "methods_and_checks": ["Relaxed in PBE0-D3(BJ), in the DFT code. On 33 measured gas-phase bond lengths, PBE0-D3(BJ) is off by a mean of 0.009 Å (0.5%), and passes the marks that were set beforehand."], "members": [{"member": "HfEtCl3 (X = Cl)", "PBE0-D3(BJ)": 2.317}, {"member": "HfEt(NMe2)3 (X = NMe2, dimethylamido)", "PBE0-D3(BJ)": 2.025}, {"member": "HfEt(OMe)3 (X = OMe, methoxo)", "PBE0-D3(BJ)": 1.911}]}]}